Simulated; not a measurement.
{"formula": "Ba2ZrSe4", "space_group": "I4/mmm", "property": "large polarons", "method": {"name": "r²SCAN+rVV10, by Fröhlich's model and Feynman's solution of it, from the band masses, the Born charges and the vibrations at Γ, with the response to a field in r²SCAN", "program": "dft", "known_error": "In our tests on six simple semiconductors and halides, the electrons' coupling lay within 20% of the value that follows from measurements in five (listed by Devreese, arXiv:cond-mat/0004497) and was half of it in CuCl (whose measured phonon we took from memory), and holes, edges of d or f bands and compounds of Pb, Bi or Po weren't tested."}, "notes": ["Spin–orbit coupling is left out. Where an edge is made of the levels of Se, other than s levels, it can change that carrier's mass severalfold, and the other values change with the mass.", "Masses are in electron masses, at the polar phonons' energy from each band edge, and α is the Fröhlich coupling. The model leaves out short-range forces, which can trap a carrier whatever its α.", "Here k is in the reciprocal vectors of the cell that is given."], "caution": "Some of these results are doubtful; see the notes after them.", "values": {"electron_frohlich_coupling": 1.58, "electron_polaron_binding_meV": 36, "electron_polaron_mass_m_e": 0.4, "hole_frohlich_coupling": 2.72, "hole_polaron_binding_meV": 63, "hole_polaron_mass_m_e": 1.7, "mean_longitudinal_polar_phonon_meV": 22}, "structure": {"cell": {"a": 5.169, "c": 16.373}, "sites": [["Ba", "4e", 0, 0, 0.359], ["Zr", "2a", 0, 0, 0], ["Se", "4c", 0, 0.5, 0], ["Se", "4e", 0, 0, 0.1652]], "relaxed_in": "r²SCAN+rVV10", "starting_structure": "a calculated one, made by putting other elements into a structure from the Materials Project or the Crystallography Open Database and relaxing it with the learned potential PET-OMat"}, "ground_state": {"method": "r²SCAN+rVV10", "program": "dft", "energy_above_hull_meV_per_atom": 47, "magnetic_order": "none"}, "notes_on_the_results": {"notes": ["ε∞ is 7.63 and ε₀ is 49.1, and 1/ε∞ − 1/ε₀, as a mean over directions, is 0.109. The longitudinal polar modes that screen most lie between 14 and 38 meV.", "Electrons, at Γ: the conductivity mass is 0.25, and α uses ⟨√m⟩² = 0.34. Summed over the polar modes, α is 1.58, and with a mean phonon of 23 meV the length √(ħ/2mω) is 22.4 Å. The polaron is bound by 36.4 meV, and its mass is 0.40. With the band's anisotropy, the coupling is taken to add to the polaron's mass as α = 2.35 would in a round band. By direction and band, the masses run from about 0.16 to 4.9 or more, so one mass stands for them only roughly. At 0.38 Å⁻¹ from this edge the band is still within 0.01 eV of it, where even the heaviest fitted mass would put it 0.12 eV away. So the band is flatter along that way than the model takes it to be, or has another valley there, and these carriers' values are rough.", "Holes, at the zone-boundary point k = (0.5, 0.5, 0): the conductivity mass is 0.78, and α uses ⟨√m⟩² = 0.95. Summed over the polar modes, α is 2.72, and with a mean phonon of 22 meV the length √(ħ/2mω) is 13.4 Å. The polaron is bound by 63.3 meV, and its mass is 1.7. With the band's anisotropy, the coupling is taken to add to the polaron's mass as α = 3.45 would in a round band. By direction and band, the masses run from about 0.41 to 4.6 or more, so one mass stands for them only roughly.", "With so narrow a calculated gap, ε∞ and a light band's mass can be far off, and the polarons' values with them.", "The remaining notes are on the crystal's structure and ground state.", "At its size, the gap in r²SCAN+rVV10 is typically 20 to 40% too narrow, by our tests, and can be under half the real one."]}, "run_times": {"this_property": ["r²SCAN+rVV10 finite-difference Γ-point phonons with their ground state (7 atoms, 200 k-points): 6 s on one H100 GPU.", "r²SCAN+rVV10 finite-difference Γ-point phonons with their ground state (7 atoms, 800 k-points): 2.0 min on 16 vCPUs (AMD EPYC).", "r²SCAN DFPT permittivity and Born charges with their ground state (7 atoms, 200 k-points, 600-point k-mesh for the density and further k-points of its own for the field's response): 60 s on 16 vCPUs (AMD EPYC).", "r²SCAN+rVV10 single point with band energies, 3 runs (7 atoms, 100 k-points): from 8 s (bands at 42 k-points) to 12 s (bands at 49 k-points) on 4 vCPUs, summing to 29 s.", "Together these used 50 vCPU-minutes and 6 s of an H100."]}}